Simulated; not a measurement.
{"film": "amorphous In–Ga oxide (In:Ga = 1:1)", "defect": "an oxygen vacancy", "method": "Plane-wave PAW DFT in VASP 6.6.1, with the potentials In_d, Ga_d_GW, Zn, O and H, at 450 eV, in a periodic amorphous cell of about 72 metal atoms, made self-consistent at the one k-point (¼, ¼, ¼). Each run begins with a rough one in PBEsol, which in a charged cell gives a BRMIX warning, as it starts from neutral atoms. Every run is a single point at a structure that r²SCAN relaxed in our DFT code, in a cell that a learned potential had quenched. A defect's structure is a minimum from a search about one site. It needn't be the lowest there, nor its charge the stable one. The cell has one defect for about 100 O, and a uniform background cancels any charge. Its O are matched to the perfect film's by the least movement, which also names any vacant site, and a distance from the defect is from the nearest of that site and its H. r²SCAN and LAK are meta-GGAs, and HSE06 is a screened hybrid. A quadrupole coupling, as NMR sees it, is C_Q = eQV_zz/h, where V_zz is the largest principal value in size of the electric field gradient at the nucleus, with the atoms at rest and no spin. η is that tensor's asymmetry, from 0 to 1, and near 1 the sign of C_Q means little. Q is 2.85783 for ²H, −25.58 for ¹⁷O, 772 for ¹¹⁵In, 107 for ⁷¹Ga and 122 for ⁶⁷Zn, in mb (Pyykkö, Mol. Phys. 116, 1328, 2018), the last good to 8%. The cores are frozen, so their polarisation is left out. The atoms described are any H, any hydroxyl's O, the nearest metal to any H on metal and, where electrons are trapped, the nearby metal or pair of metals whose spheres gain most s electrons in r²SCAN. Beside an H, those must also match the metals that hold the electrons in our DFT code. If that leaves no O or no metal, the most changed one is added, which is that within 4 Å whose 1s level the defect moves most, up or down. In, Ga and Zn count as bonded to O within 2.65, 2.35 and 2.5 Å, and to H within 2.45, 2.2 and 2.25, and H to O within 1.3.", "film's_making": "The film is modelled by 8 cubic, periodic and stoichiometric cells of 180 atoms, with no surface and no hydrogen of their own. A learned potential cooled each from a melt, at 10 K/ps from 1,900 to 700 K, at no pressure. r²SCAN relaxed the cells to zero pressure, though a cube keeps a shear stress of about 1 GPa, and aged them: it put a vacancy (neutral, and +2) or a proton at each O, or a hydride beside each metal atom, relaxed, undid that and relaxed again, and kept any form that was over 0.04 eV lower with no O–O or metal–metal bond. A wider search can still find lower ones. A sputtered or ALD film isn't made so, and its structure may differ.", "known_errors": "Against PySCF's r²SCAN with all electrons in 11 small molecules, the gradients at In, Ga and Zn were on average 10 to 12% too small with the usual potentials, and 2 to 4% with semicore ones, which free the next s and p shells. With either they were about 4% too small at O, and 3% too large at H. In four cells of amorphous InGaZnO₄, semicore potentials raised In's by 10%, Ga's by 9% and Zn's by 4%. No value here is corrected for that. In five defects' cells with the usual potentials, a cutoff of 600 eV or four k-points moved an element's in r²SCAN by under 1% on average. No larger cell was tried, and no second code has repeated a film.", "lab_check": "Against seven measured couplings of Zn, Ga and O in crystalline oxides and hydroxides, r²SCAN's median miss was 20%, which misses our bar of 15%, LAK's 20% and HSE06's 18%. r²SCAN's were 20 to 26% too small at three Ga, 43% at the one Zn, and up to 17% too large at three O. With semicore potentials, which we tried afterwards, its median miss was 18%. We found none at In or H, or in a film.", "series": "Quadrupole couplings: oxygen vacancies in amorphous In–Ga oxide (In:Ga = 1:1)", "cell": {"name": "cell 2, site 133, from a later search", "atoms_with_no_defect": "In36 Ga36 O108", "side_Å": 13.21, "film's_density_g/cm³": 6.02}, "charge": "+2", "metals_about_the_vacant_site_in_the_perfect_film": "InGa3", "atoms_within_4_Å_of_the_defect_or_described_below,_by_their_numbers_in_this_cell,_xyz_in_Å": "the vacant site: 0.00 0.00 0.00; O 164: -0.06 1.76 1.27; O 134: -1.63 -1.00 1.06; Ga 61: 2.06 -0.84 0.24; Ga 59: 1.01 2.04 -0.24; Ga 37: -1.79 -1.11 -0.92; O 73: 0.96 1.19 -1.90; O 156: 1.54 -1.28 -1.45; O 136: 1.27 -1.42 1.80; In 10: -0.25 -0.20 2.64; O 141: 2.51 1.00 0.42; O 137: -1.20 -0.63 -2.64; Ga 41: -0.70 1.15 -2.71; O 142: -3.17 0.15 -0.76; In 2: -3.17 0.45 1.45; O 144: -1.88 -2.89 -0.82; Ga 47: 2.30 0.03 -2.74; O 86: -1.83 2.40 -2.08; O 121: 0.59 3.67 -0.92; O 138: -2.03 0.77 3.20", "about_this_form": ["The perfect film here is a lower form of the cell, to which the search for this defect led."], "nuclei": [{"nucleus": "¹⁷O of atom 134", "is": "the most changed O within 4 Å", "neighbours_(and_how_many_O_each_metal_has)": "Ga at 2.00 Å (4 O), In at 2.15 Å (5 O), In at 2.24 Å (6 O), In at 2.39 Å (6 O)", "from_the_defect_Å": 2.19, "in_the_perfect_film": "In at 2.09 Å (5 O), In at 2.13 Å (6 O), Ga at 2.19 Å (5 O), In at 2.23 Å (6 O)", "moved_from_there_Å": 0.45, "in_the_perfect_film_in_r²SCAN": {"C_Q_MHz": 3.04, "η": 0.35}, "C_Q_MHz": {"r²SCAN": -1.81, "LAK": -1.76, "HSE06": -1.82}, "η": {"r²SCAN": 0.59, "LAK": 0.56, "HSE06": 0.65}}, {"nucleus": "⁷¹Ga of atom 37", "is": "the most changed metal within 4 Å", "neighbours": "O at 1.79, 1.87, 1.87 and 2.00 Å; nearest metal In at 3.01 Å", "from_the_defect_Å": 2.3, "in_the_perfect_film": "O at 1.83, 1.89, 1.92, 2.00 and 2.19 Å; nearest metal Ga at 3.02 Å", "moved_from_there_Å": 0.41, "in_the_perfect_film_in_r²SCAN": {"C_Q_MHz": -16.4, "η": 0.58}, "C_Q_MHz": {"r²SCAN": 35.8, "LAK": 36.0, "HSE06": 37.2}, "η": {"r²SCAN": 0.59, "LAK": 0.59, "HSE06": 0.58}}], "other_atoms_within_4_Å": {"columns": "the atom (and its neighbours), its distance from the defect in Å, C_Q in MHz in the perfect film in r²SCAN, the same here in r²SCAN, LAK and HSE06, and η here in r²SCAN", "rows": ["O 164 (InGa2) 2.17 4.66 5.24 4.84 5.51 0.45", "Ga 61 (4 O, was 5 O) 2.23 17.7 -15.9 -15.9 -16.5 0.46", "Ga 59 (4 O, was 5 O) 2.29 27.3 32.6 32.5 33.6 0.24", "O 73 (Ga3) 2.44 6.16 6.54 6.21 6.73 0.07", "O 156 (InGa2) 2.47 4.49 4.35 4.13 4.44 0.66", "O 136 (InGa2) 2.62 2.90 4.04 3.71 4.28 0.22", "In 10 (6 O) 2.66 208 272 269 285 0.84", "O 141 (Ga3) 2.73 5.30 6.13 5.78 6.34 0.19", "O 137 (InGa2, was In2Ga2) 2.97 3.43 4.71 4.43 4.88 0.32", "Ga 41 (4 O) 3.03 10.9 -13.1 -13.1 -13.6 0.29", "O 142 (In2Ga2) 3.26 -1.77 -1.84 -1.69 -1.94 0.91", "In 2 (5 O) 3.51 252 264 259 279 0.46", "O 144 (In2Ga) 3.55 5.51 5.48 5.01 5.76 0.21", "Ga 47 (5 O) 3.58 -10.3 -13.3 -13.7 -14.0 0.70", "O 86 (In2Ga) 3.66 4.96 5.09 4.60 5.40 0.53", "O 121 (InGa2) 3.83 5.35 4.78 4.45 4.99 0.90", "O 138 (In2Ga) 3.86 4.92 4.77 4.39 5.00 0.48"]}, "run_times": ["r²SCAN ground state, with core levels and field gradients, in VASP, 2 runs (179 to 180 atoms): 497 to 1,084 s each on 16 vCPUs (AMD EPYC).", "LAK ground state, with core levels and field gradients, in VASP (179 atoms): 795 s on 16 vCPUs (Intel Xeon).", "HSE06 ground state, with core levels and field gradients, in VASP (179 atoms): 3,221 s on 16 vCPUs (Intel Xeon)."]}